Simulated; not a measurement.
{"material": "amorphous Si₇₀B₃₀ oxynitride with 9% N", "family": "silicate glasses and oxynitrides", "design": {"base": "Si", "second": "B", "second_percent": 30, "third": null, "third_percent": 0, "fourth": null, "fourth_percent": 0, "nitrogen": 9}, "nominal_atomic_percent": {"B": 10.83, "N": 5.75, "O": 58.15, "Si": 25.27}, "method": "One cell of this glass, which learned potentials quenched from the melt and DFT then relaxed. One cell's values scatter about the glass's. Springs kept the hot anions from pairing. So fast a quench leaves more disorder than a real glass has, and the composition may really crystallise or unmix. VASP then calculated the cells in r²SCAN+rVV10 at one k-point, without spin. A cell counts as relaxed if no force is over 0.15 eV/Å. A learned potential proposes how the ions follow a strain or a field, and directions in which it slides are pinned. That can leave one cell's modulus a fifth too high. The moduli are Voigt's averages, an upper bound. Neighbours are counted within 1.32 times the cation's usual distance to its three nearest anions, and their means are over the cations. The mean bond length averages each kind of bond's median. The formation energy is from the elements' crystals and molecules, whose runs had their own cutoff and k-meshes, with no correction. The electrons' responses are plain r²SCAN's. The spectrum is of independent electrons on a finer mesh, with the empty bands raised by HSE06's shift. Tauc's line is fitted where α is 30,000 to 200,000 per cm, and no gap is given where it ends well below the cells' lowest transitions. The index is at 633 nm, from ε∞ in a finite field, with that spectrum's dispersion.", "check_against_measurements": {"summary": "Against measurements on dense films and bulk glasses of oxides and oxynitrides, this method's mean error, and its root-mean-square error in a change, were: density 1% low and 5% (45 cases); Young's modulus 18% low and 21% (29 cases); index 1% high and 3% (34 cases); dielectric constant κ 3% low and 37% (76 cases); Tauc gap 13% low and 23% (31 cases, and 1 with no value). Over amorphous materials of all sorts, they were 1% high and 2% for 50 bond lengths, and 1% high and 13% for 53 coordination numbers. No formation energy or thermal conductivity was compared.", "properties": {"density": {"bar": "met", "least_change_taken_as_resolved": "12%"}, "Young's modulus": {"bar": "missed, with an error in a change of 21% (23% among films), against a bar of 11% and 64% for predicting no change", "least_change_taken_as_resolved": "26%"}, "refractive index": {"bar": "missed, with an error in a change of 4.1% among films, against a bar of 3.5% and 19% for predicting no change", "least_change_taken_as_resolved": "7%"}, "dielectric constant κ": {"bar": "missed, with an error in a change of 37% (45% among films), against a bar of 15% and 90% for predicting no change", "least_change_taken_as_resolved": "57%"}, "Tauc gap": {"bar": "missed, with an error in a change of 23%, against a bar of 9% and 39% for predicting no change", "least_change_taken_as_resolved": "26%"}, "mean bond length": {"bar": "missed, with an error in a change of 2.7% among films, against a bar of 2% and 22% for predicting no change", "least_change_taken_as_resolved": "4%"}, "mean coordination number": {"bar": "missed, with an error in a change of 13% (15% among films), against a bar of 10% and 69% for predicting no change", "least_change_taken_as_resolved": "17%"}}}, "atoms_in_the_cell": {"B": 10, "N": 6, "O": 56, "Si": 25}, "density_g_per_cm3": 2.283, "youngs_modulus_gpa": 75.834, "mean_coordination": 3.714, "mean_bond_length_angstrom": 1.578, "formation_energy_ev_per_atom": -2.633, "static_dielectric_constant": 4.1, "refractive_index": 1.53, "tauc_gap_ev": 6.464, "bulk_modulus_gpa": 43.944, "shear_modulus_gpa": 31.275, "electronic_dielectric_constant": 2.31, "hse06_gap_between_levels_at_gamma_ev": 4.254, "failures": [], "structure_from_the_learned_potential": {"cubic_cell_side_angstrom": 10.941, "positions_angstrom": {"B": [[1.425, 5.936, 2.147], [4.106, 8.681, 0.684], [1.244, 1.661, 1.839], [7.827, 3.01, 3.381], [1.952, 0.816, 10.798], [7.12, 10.135, 8.658], [0.542, 5.15, 8.997], [6.225, 4.804, 2.698], [4.223, 7.882, 7.024], [4.875, 2.87, 3.658]], "N": [[4.346, 4.486, 7.384], [0.872, 7.217, 2.438], [5.486, 8.408, 1.014], [6.357, 0.473, 0.507], [5.44, 1.584, 3.272], [4.968, 4.052, 2.692]], "O": [[2.186, 3.72, 5.9], [3.507, 1.972, 7.232], [4.282, 8.07, 8.412], [8.717, 7.315, 9.115], [4.375, 2.972, 4.909], [7.134, 0.54, 8.851], [0.928, 4.128, 9.846], [2.037, 9.422, 8.912], [7.441, 2.759, 10.033], [6.619, 5.956, 8.081], [6.702, 0.483, 5.606], [4.3, 10.76, 8.307], [2.936, 8.295, 1.137], [0.231, 4.979, 5.035], [9.764, 7.329, 0.594], [9.663, 2.292, 8.753], [2.873, 3.803, 0.745], [9.085, 0.678, 6.654], [2.611, 1.268, 9.696], [0.906, 1.33, 3.122], [4.805, 10.016, 4.593], [1.347, 9.834, 2.506], [6.346, 6.136, 2.347], [0.54, 2.613, 1.142], [9.512, 8.648, 2.849], [0.688, 5.146, 1.323], [2.306, 1.094, 1.158], [5.046, 2.011, 9.516], [9.578, 6.059, 3.128], [6.733, 9.311, 9.694], [2.681, 5.617, 2.577], [10.52, 9.007, 9.546], [7.464, 9.636, 7.47], [8.663, 4.813, 9.344], [6.372, 4.863, 5.662], [10.738, 10.223, 4.573], [3.009, 8.309, 3.813], [7.411, 4.226, 2.967], [0.275, 6.408, 9.495], [0.843, 0.039, 10.624], [10.219, 7.569, 5.138], [0.25, 0.27, 8.045], [4.473, 5.866, 0.674], [7.937, 2.002, 2.42], [8.807, 5.35, 5.668], [2.311, 10.67, 4.825], [10.885, 2.583, 6.48], [7.853, 3.392, 7.29], [3.374, 8.772, 6.394], [4.934, 6.967, 6.374], [0.472, 4.912, 7.66], [6.885, 6.366, 10.686], [8.383, 9.478, 5.143], [8.104, 2.909, 4.718], [4.191, 9.676, 10.562], [6.831, 10.567, 3.016]], "Si": [[7.784, 4.11, 5.824], [6.671, 1.008, 2.156], [1.077, 10.797, 3.781], [1.265, 3.903, 0.467], [0.692, 4.041, 6.297], [5.961, 9.773, 0.077], [3.847, 1.364, 8.651], [5.854, 6.691, 0.922], [8.405, 3.309, 8.821], [2.05, 8.394, 2.52], [7.656, 6.111, 9.278], [9.718, 8.962, 4.432], [10.111, 7.291, 2.174], [5.524, 5.512, 6.926], [10.092, 7.491, 9.939], [0.629, 10.178, 9.231], [3.689, 3.38, 6.374], [3.621, 9.449, 8.914], [9.946, 5.997, 4.731], [6.481, 1.486, 9.996], [7.944, 10.584, 6.224], [10.235, 1.466, 7.464], [5.879, 0.192, 4.25], [3.775, 4.781, 1.689], [3.361, 9.435, 4.924]]}}, "structure_relaxed_by_dft": {"cubic_cell_side_angstrom": 10.919, "positions_angstrom": {"B": [[1.405, 5.927, 2.147], [4.097, 8.659, 0.704], [1.244, 1.66, 1.841], [7.852, 2.986, 3.367], [1.956, 0.816, 10.782], [7.113, 10.106, 8.646], [0.543, 5.15, 8.961], [6.227, 4.792, 2.705], [4.228, 7.86, 7.018], [4.873, 2.862, 3.652]], "N": [[4.354, 4.443, 7.375], [0.842, 7.207, 2.431], [5.474, 8.388, 1.021], [6.363, 0.473, 0.509], [5.459, 1.589, 3.256], [4.958, 4.061, 2.709]], "O": [[2.185, 3.726, 5.865], [3.465, 1.952, 7.207], [4.295, 8.058, 8.406], [8.688, 7.309, 9.069], [4.361, 2.933, 4.899], [7.128, 0.536, 8.834], [0.938, 4.132, 9.813], [2.044, 9.401, 8.902], [7.439, 2.755, 10.028], [6.604, 5.934, 8.061], [6.666, 0.49, 5.602], [4.311, 10.743, 8.295], [2.923, 8.285, 1.15], [0.222, 4.972, 4.997], [9.723, 7.319, 0.573], [9.663, 2.288, 8.744], [2.865, 3.802, 0.763], [9.062, 0.669, 6.651], [2.607, 1.278, 9.68], [0.9, 1.348, 3.13], [4.778, 10.0, 4.563], [1.327, 9.828, 2.508], [6.353, 6.132, 2.369], [0.544, 2.596, 1.114], [9.464, 8.641, 2.826], [0.673, 5.132, 1.319], [2.31, 1.081, 1.17], [5.044, 2.009, 9.49], [9.527, 6.051, 3.113], [6.736, 9.286, 9.691], [2.663, 5.621, 2.585], [10.492, 8.999, 9.514], [7.439, 9.607, 7.452], [8.658, 4.813, 9.334], [6.36, 4.835, 5.64], [10.694, 10.209, 4.565], [2.972, 8.291, 3.819], [7.407, 4.185, 2.932], [0.273, 6.409, 9.458], [0.845, 0.038, 10.604], [10.18, 7.563, 5.117], [0.269, 0.273, 8.016], [4.469, 5.865, 0.697], [7.98, 1.961, 2.423], [8.794, 5.34, 5.679], [2.289, 10.651, 4.835], [10.86, 2.579, 6.45], [7.841, 3.376, 7.29], [3.378, 8.759, 6.393], [4.931, 6.944, 6.359], [0.46, 4.907, 7.623], [6.88, 6.354, 10.674], [8.337, 9.469, 5.119], [8.115, 2.904, 4.712], [4.184, 9.663, 10.548], [6.82, 10.528, 3.007]], "Si": [[7.774, 4.092, 5.823], [6.69, 1.001, 2.149], [1.058, 10.791, 3.787], [1.261, 3.899, 0.456], [0.691, 4.037, 6.261], [5.958, 9.754, 0.09], [3.836, 1.371, 8.627], [5.857, 6.679, 0.942], [8.404, 3.306, 8.82], [2.021, 8.382, 2.518], [7.635, 6.102, 9.256], [9.671, 8.954, 4.411], [10.064, 7.279, 2.154], [5.505, 5.481, 6.91], [10.061, 7.483, 9.895], [0.634, 10.159, 9.206], [3.682, 3.365, 6.357], [3.628, 9.436, 8.905], [9.91, 5.988, 4.714], [6.476, 1.485, 9.976], [7.911, 10.568, 6.211], [10.22, 1.465, 7.444], [5.859, 0.191, 4.234], [3.764, 4.782, 1.71], [3.342, 9.417, 4.924]]}}, "run_times": ["melt and quench on the learned potential PET-MAD-S 1.6 (with VASP's single points, to correct its pressure), 6 runs (97 to 102 atoms): 6,270 to 7,339 s each on 4 vCPUs (AMD EPYC).", "r²SCAN+rVV10 relaxation in VASP, 6 runs (97 to 102 atoms): 281 to 526 s each on 16 vCPUs (AMD EPYC, Intel Xeon).", "r²SCAN response to a field in VASP, 4 runs (97 atoms): 959 to 1,463 s each on 16 vCPUs (AMD EPYC).", "r²SCAN response to a field in VASP (again, by damped steps, as the Born charges had missed their sum rule), 4 runs (97 atoms): 1,125 to 2,154 s each on 16 vCPUs (AMD EPYC, Intel Xeon).", "r²SCAN+rVV10 force constants in VASP, 4 runs (97 atoms): 374 to 631 s each on 16 vCPUs (AMD EPYC, Intel Xeon).", "r²SCAN+rVV10 elastic constants in VASP, 6 runs (97 to 102 atoms): 507 to 1,353 s each on 16 vCPUs (AMD EPYC, Intel Xeon).", "HSE06 levels in VASP, 4 runs (97 atoms): 107 to 166 s each on 16 vCPUs (AMD EPYC, Intel Xeon).", "r²SCAN optical spectrum in VASP, 4 runs (97 atoms): 411 to 526 s each on 16 vCPUs (AMD EPYC, Intel Xeon)."]}